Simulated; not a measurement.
{"formula": "Sc2O3", "space_group": "Ia-3", "property": "point defect", "of": {"defect": "interstitial Li"}, "method": {"name": "HSE06 supercell at one k-point, with the atoms relaxed from where r²SCAN left them after a search in PBEsol, and corrected for its size, with r²SCAN's changes of energy in a larger supercell of 160 atoms", "program": "VASP 6.6.1, with our DFT code for the band gap and the permittivities, and pydefect 0.10.1 for the correction", "known_error": "This sort of defect wasn't checked systematically, but donors' levels deeper than 0.1 eV were 0.3 eV from measured ones on average, and anion vacancies' 0.5 eV; those tests had no larger supercell and no relaxation in the hybrid."}, "notes": ["Charges from +1 to −1 were calculated, in a supercell of 80 atoms whose images lie 9.8 Å apart. There, at one mean-value k-point, away from Γ, VASP relaxed nine defect structures with PBEsol, and then, with r²SCAN, the best at each charge that the defect held. A relaxation stops, often at its first step in the second functional, once it is predicted to gain under 4 meV more in the first or 8 meV in the second, and that gain is counted. One that runs out of steps may have up to 50 meV left. The size correction (after Kumagai and Oba) uses a static permittivity of 15.6.", "Only its likeliest places were calculated, so a lower one may have been missed. Only the nearest neighbours are listed, so longer bonds may be left out.", "The remaining notes are on the crystal's structure and ground state.", "The gap in r²SCAN is typically 20 to 30% too narrow, by our tests."], "caution": "Some of these results are doubtful; see the notes after them.", "structure": {"cell": {"a": 9.836}, "sites": [["Sc", "8a", 0, 0, 0], ["Sc", "24d", 0.2859, 0, 0.25], ["O", "48e", 0.0955, 0.1415, 0.6312]], "relaxed_in": "r²SCAN", "starting_structure": "a measured one from the Crystallography Open Database"}, "values": {"host_band_gap_eV": 5.72, "stable_charges": [1], "further_charges_may_be_stable": true, "transition_levels": []}, "ground_state": {"method": "r²SCAN", "program": "our DFT code", "energy_above_hull_meV_per_atom": 0, "magnetic_order": "none"}, "notes_on_the_results": {"notes": ["VASP then relaxed the perfect cell and four of the defect's structures in HSE06, on the same lattice. The perfect cell's atoms moved by up to 0.01 Å, which gained 0.01 eV, and the defect's structures were given the same moves beforehand. The valence-band top is the perfect cell's highest level, moved by r²SCAN's step from its k-point to the true top. The gap of 5.72 eV is HSE06's by our DFT code on r²SCAN's structure, plus the 0.02 eV by which relaxing widened it at the cell's k-point.", "The study in r²SCAN has these doubts. A charge more negative than 0 would be unusual for this defect, and isn't counted. Whether a charge more negative than +1 is stable isn't known, since that turns on an energy that this method can't give. The hybrid started only from its structures, so a level beside a charge of −1 isn't settled here either.", "With r²SCAN, VASP also relaxed the states that are stable or nearly so in a larger supercell, of 160 atoms whose images lie 13.9 Å apart, and corrected them likewise. That changed their energies by 0.00 eV at +1, +0.03 eV at 0 and +0.12 eV at −1. HSE06 wasn't run in that cell, and its energies at those charges are given the same changes.", "As the Fermi level rises through the gap, the defect's charge seems to go from +1 to −1. (+1/−1) isn't settled: at a charge of 0, the study in r²SCAN, with self-interaction taken out, traps its electron, and the hybrid binds it less than that study does, and by under 0.6 eV if at all, starting from a structure from that study. Whatever that state's energy, the charges +1 and −1 cross 5.44 eV above the valence-band top and 0.28 eV below the conduction-band bottom, so the donor level is at least that deep. The charge of −1 may not be stable at all, since the state at a charge of 0 may lie lower.", "Counting from the valence-band top, the study from r²SCAN's energies, in HSE06's gap of 5.70 eV on r²SCAN's structure, has (+1/−1) at 5.23 eV. Not all of that study's levels are settled.", "At a charge of +1, it has 4 O at 1.78 to 2.02 Å. At a charge of −1, it has 6 O at 2.00 to 2.36 Å and 1 Sc at 2.39 Å.", "The defect's own relaxation in HSE06 gained 0.00 eV at +1 and 0.02 eV at −1.", "At a charge of −1 the defect has more electrons than its kind usually holds. The extra electrons may be trapped on the host's atoms beside it, and no run shows whether they would be lower if trapped far away.", "These further numbers aren't settled. A state at a charge of 0 isn't counted, since a carrier is bound less than in r²SCAN with its self-interaction taken out. If it is counted, then by HSE06's own states, at +1, 0 and −1, the metastable (+1/0) lies 0.27 eV below the conduction-band bottom.", "HSE06 often makes so wide a gap too narrow, by a few tenths of an eV or, in the widest, by over 2 eV, so levels may lie further from one edge or both than is given, and one just inside the true gap may be missed.", "The remaining notes are on the crystal's structure and ground state.", "Only estimates put some other structures of this formula higher, so one may still be lower. They rest partly on a stored DFT result in ABINIT's r²SCAN, shifted by a fit to the scale of our DFT code's r²SCAN, and partly on a structure that a learned potential relaxed, and DFT didn't."]}, "run_times": {"this_property": ["Our DFT code, r²SCAN single point (40 atoms, 3×3×3 k-mesh): 9 s on 4 vCPUs (AMD EPYC).", "Our DFT code, HSE06 single point with band energies (40 atoms, 3×3×3 k-mesh, bands at 3 k-points): 2.1 min on 16 vCPUs (AMD EPYC).", "Our DFT code, r²SCAN single point with band energies (40 atoms, 4×4×4 k-mesh, bands at 4 k-points): 6 s on 16 vCPUs (AMD EPYC).", "Our DFT code, r²SCAN DFPT Γ-point phonons, permittivity and Born charges with their ground state (40 atoms, 3×3×3 k-mesh, further k-points of its own for the field's response): 77 s on 16 vCPUs (AMD EPYC).", "pydefect, finite-size charge corrections, 21 runs: 2 to 6 s each on 4 vCPUs, summing to 54 s.", "Its runs, timed or not, include those on the perfect crystal, and the semilocal search for the defect's structures."]}}